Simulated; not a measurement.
{"subject": "Segregation of Sn in place of Rh to the Σ3 (111)[1-10] symmetric tilt boundary of RhAl (CsCl type)", "series": ["Guests in place of Rh at the Σ3 (111)[1-10] symmetric tilt boundary of RhAl (CsCl type), in which the guest changes", "Sn in place of Rh at the grain boundaries of RhAl (CsCl type), in which the boundary changes"], "method": "Plane-wave PAW r²SCAN, at a cutoff of 450 eV, with no spin–orbit coupling, zero-point energy or entropy. The periodic cell has 112 sites and one guest for every 0.61 nm² of the boundary, 8.4 Å from its images. Its size is fixed, and its second boundary, whose atoms are held, is 12.4 Å away. The learned potential PET-MAD proposed forms at the boundary from 20 starts. r²SCAN relaxed 2 of those forms, mostly the likeliest to be lowest. The perfect crystal, in a cell of 128 sites, was searched likewise. Throughout, the perfect crystal included, the guest replaces one Rh atom. It may prefer another sort of site, which isn't compared here. A guest beside a vacancy wasn't tried, and a large one may lie lower there. Relaxations ran to 0.015 eV/Å, looser than the program's default, on 6 k-points with a Gaussian smearing of 0.25 eV. Each energy is a single point on 39 k-points, at a smearing of 0.15 eV, with a search for lower electronic states, extrapolated to no smearing. In those the program solves a few k-points and interpolates to the rest, which isn't its default, and the search's trials take a coarser mesh. The other cells' meshes are about as dense. The other methods are such single points on r²SCAN's lowest structures, scaled to their own volume of RhAl: PBEsol (360 eV, lengths × 0.9977) and RPBE (360 eV, lengths × 1.0142). Neighbours are an element's atoms up to 1.25 times as far as its nearest. A Bader charge is left out where the program warned that the basins are ill-defined. A segregation energy is a form's energy less that of the guest's lowest form in the perfect crystal, so a negative one means that the boundary binds it. Whether the guest would dissolve or precipitate isn't tested.", "known_errors": "In our tests on 6 cases in conducting compounds, twice the area moved the lowest segregation energy by 0.03 eV on average (3% of the mean size, and at most 0.05 eV), and the change in the work of separation by 0.02 eV on average (2% of the mean size, and at most 0.03 eV). Harder searches on other potentials found a form over 0.05 eV lower, in the bulk or at the boundary, in 1 of 20 random cases, and on the faces in 1 of 20. The wider cells were of NiAl, RuAl and TiN, the searches were in those, ZrN and TaN, and neither had a silicide or an antisite.", "lab_check": "Too few measurements could be compared to pass or fail our segregation energies in conducting compounds. Against the only one, a loosely measured free energy in NiAl, r²SCAN bound the guest too strongly, by 438% of the measured size.", "clean_boundary": {"method": "r²SCAN", "crystal": "CsCl type", "sigma": 3, "disorientation_deg": 60.0, "energy_J_m2": 1.667, "excess_volume_A": 0.4, "work_of_separation_J_m2": 3.26, "roomiest_hole_radius_A": 2.08, "roomiest_hole_radius_in_the_bulk_A": 1.67, "repeat_in_coincidence_cells": 1, "found_by": "A search of 989 trials on interatomic potentials, ranked by the learned PET-MAD, varied the grains' slide, the boundary's number of atoms and its repeat, at the crystal's composition. r²SCAN relaxed the lowest candidates, and this is the lowest of those that ended soundly, or the simplest that ties with it."}, "in_the_perfect_crystal": [{"form": "in place of Rh", "r²SCAN": {"site_without_the_guest": {"neighbours": "8 Al at a mean 2.58 Å and 6 Rh at a mean 2.98 Å", "Voronoi_volume_A3": 13.2}, "guest_to_neighbours_A": {"Al": [2.72, 2.72, 2.72, 2.72, 2.72, 2.72, 2.72, 2.72], "Rh": [2.95, 2.95, 2.95, 2.95, 2.95, 2.96]}, "guest_Voronoi_volume_A3": 14.7, "largest_move_of_the_host_A": 0.14, "guest_Bader_charge_e": -0.67}}], "at_the_boundary": [{"form": "in place of Rh, 0.7 Å from the plane (the tightest site)", "such_places_per_nm2": 13.02, "r²SCAN": {"site_without_the_guest": {"neighbours": "7 Al at a mean 2.54 Å and 6 Rh at a mean 3.05 Å", "Voronoi_volume_A3": 14.4}, "guest_off_that_site_A": 1.24, "guest_to_neighbours_A": {"Rh": [2.67, 2.67, 2.67, 2.69], "Al": [2.7, 2.7, 2.7, 3.11, 3.11, 3.11, 3.11, 3.12, 3.12]}, "guest_Voronoi_volume_A3": 16.1, "largest_move_of_the_host_A": 0.22, "guest_Bader_charge_e": -0.42, "segregation_energy_eV": -2.46}}, {"form": "in place of Rh, on the plane (the roomiest site)", "such_places_per_nm2": 6.51, "r²SCAN": {"site_without_the_guest": {"neighbours": "8 Al at a mean 2.72 Å and 6 Rh at a mean 3.11 Å", "Voronoi_volume_A3": 16.2}, "guest_to_neighbours_A": {"Al": [2.87, 2.87, 2.87, 2.87, 2.88, 2.88, 2.89, 2.89], "Rh": [3.06, 3.06, 3.07, 3.07, 3.07, 3.07]}, "guest_Voronoi_volume_A3": 17.8, "largest_move_of_the_host_A": 0.18, "segregation_energy_eV": -2.0}}], "lowest_form": {"segregation_energy_eV": {"r²SCAN": -2.46, "PBEsol": -2.45, "RPBE": -2.25}, "agreement": "The methods agree on the sign. In r²SCAN, PBEsol and RPBE the boundary binds the guest. They span 0.21 eV, or 9% of the largest."}, "cohesion": {"method": "The cell is parted at a weak cut, though not the weakest, by 13 Å of vacuum, with a dipole correction, and relaxed. The change in the work of separation is the guest's energy on the faces less that in its lowest form at the boundary (Rice and Wang's measure), so a positive one strengthens it and a negative one embrittles it. This is ideal brittle parting, with no plasticity, and it matters only as far as the guest gathers there. r²SCAN relaxed 4 of the potential's forms on the faces.", "lab_check": "Too few measurements could be compared to pass or fail our changes to cohesion in conducting compounds. r²SCAN had the right sign for 0 of 2 guests that mechanical tests find to strengthen NiAl's boundaries, or for 2 of 2 with the guest left where the cut finds it. No other compound was checked.", "doubts": ["Some of these results are doubtful; see the notes after them."], "with_the_guest_in_its_lowest_form_on_or_just_under_either_face": {"form": "1.2 Å beyond the outermost plane of a face that ends in Rh, with one Rh site left empty 2.9 Å away", "r²SCAN": {"site_without_the_guest": {"neighbours": "4 Al at a mean 2.48 Å and 3 Rh at a mean 2.91 Å"}, "guest_off_that_site_A": 2.94, "guest_to_neighbours_A": {"Rh": [2.63, 2.63, 2.83], "Al": [2.95, 3.21, 3.22]}, "largest_move_of_the_host_A": 0.12, "guest_Bader_charge_e": 0.37, "change_in_work_function_eV": 0.02, "segregation_energy_eV": -5.87}, "change_in_work_of_separation_eV_per_guest": {"r²SCAN": -3.41, "PBEsol": -3.27, "RPBE": -3.02}, "at_this_coverage": {"r²SCAN": {"J_m2": -0.89, "percent_of_the_clean_work": -27.3}}, "agreement": "The methods agree on the sign. In r²SCAN, PBEsol and RPBE it lowers the work of this parting, which may not be the easiest. They span 0.39 eV, or 11% of the largest."}, "with_the_guest_left_where_that_cut_finds_it": {"form": "1.2 Å beyond the outermost plane of a face that ends in Rh, with one Rh site left empty on the other face", "r²SCAN": {"site_without_the_guest": {"neighbours": "7 Al at a mean 2.54 Å and 3 Rh at a mean 2.97 Å"}, "guest_to_neighbours_A": {"Rh": [2.67, 2.67, 2.67, 2.81], "Al": [3.09, 3.09, 3.09]}, "largest_move_of_the_host_A": 0.54, "guest_Bader_charge_e": 0.42, "change_in_work_function_eV": -0.07, "segregation_energy_eV": -5.04}, "change_in_work_of_separation_eV_per_guest": {"r²SCAN": -2.58, "PBEsol": -2.29, "RPBE": -2.19}, "at_this_coverage": {"r²SCAN": {"J_m2": -0.67, "percent_of_the_clean_work": -20.6}}, "agreement": "The methods agree on the sign. In r²SCAN, PBEsol and RPBE it lowers the work of this parting, which isn't the easiest. They span 0.39 eV, or 15% of the largest."}, "notes_on_the_results": {"doubts": ["So its faces are metastable, and the value of a guest that disturbs them is unsure by up to about 0.3 eV."]}}, "structure": {"about": "The lowest form at the boundary, relaxed in r²SCAN, in Å, from the guest outwards. The boundary is normal to z.", "cell": [[8.425, 0.0, 0.0], [4.212, 7.296, 0.0], [0.0, 0.0, 24.867]], "atoms": "Sn 0.00 0.00 0.00; Rh -2.20 1.27 0.79; Rh 2.21 1.27 0.79; Rh 0.00 -2.55 0.79; Rh 0.00 0.00 2.69; Al 2.29 -1.32 -0.59; Al 0.00 2.64 -0.59; Al -2.29 -1.32 -0.59; Al 0.00 -2.35 -2.03; Al -2.04 1.18 -2.03; Al 2.04 1.18 -2.03; Al 0.00 2.45 1.92; Al -2.12 -1.23 1.92; Al 2.12 -1.23 1.92; Al 0.00 0.00 -3.73; Rh -2.12 -1.22 -3.04; Rh 2.12 -1.22 -3.04; Rh 0.00 2.45 -3.04; Al 0.00 -2.44 3.46; Al 2.11 1.22 3.46; Al -2.11 1.22 3.46; Rh 2.13 3.63 -1.30; Rh 4.21 0.03 -1.30; Al 4.21 2.43 -0.54; Rh -4.21 -2.43 0.75; Rh -4.21 0.00 2.67; Rh -2.11 -3.65 2.67; Rh -2.10 -1.21 4.40; Rh 2.10 -1.21 4.40; Rh 0.00 2.43 4.40; Al 0.00 0.00 5.24; Al 4.21 2.43 1.96; Rh 0.00 -2.42 -4.68; Rh -2.10 1.21 -4.69; Rh 2.10 1.21 -4.69; Al -4.21 -2.43 -2.18; Al 4.21 0.01 -3.83; Al 2.11 3.65 -3.83; Rh 4.21 2.44 -3.01; Al -4.21 -2.43 3.45; Al -2.11 -1.21 -5.55; Al 2.11 -1.21 -5.55; Al 0.00 2.44 -5.55; Rh 0.00 0.00 -6.39; Rh 0.00 -2.43 6.08; Rh -2.11 1.22 6.08; Rh 2.11 1.22 6.08; Rh 4.21 2.43 4.41; Al -2.11 -3.64 5.20; Al -4.21 0.00 5.20; Rh -4.21 -2.43 -4.76; Al -2.11 -1.21 6.93; Al 2.11 -1.21 6.93; Al 0.00 2.44 6.93; Al 4.21 2.44 -5.53; Rh 6.30 3.63 -1.30; Al 0.00 -2.43 -7.27; Al -2.11 1.22 -7.27; Al 2.11 1.22 -7.27; Rh 4.21 0.02 -6.41; Rh 2.12 3.65 -6.41; Rh -6.31 -3.65 2.67; Rh -4.21 -2.43 6.08; Rh 0.00 0.00 7.79; Al 6.31 3.65 -3.83; Rh -2.10 -1.21 -8.08; Rh 2.11 -1.21 -8.08; Rh 0.00 2.44 -8.08; Al 4.21 2.44 6.94; Al -4.21 -2.43 -7.29; Rh -2.11 -3.64 7.79; Rh 2.11 -3.64 7.79; Rh 4.21 0.00 7.79; Al -6.31 -3.64 5.21; Al 0.00 -2.43 8.66; Al -2.11 1.22 8.66; Al 2.11 1.22 8.66; Al 0.00 0.01 -9.03; Rh 4.21 2.44 -8.08; Rh 6.31 3.65 -6.41; Rh -2.11 -1.21 9.46; Rh 2.11 -1.21 9.46; Rh 0.00 2.44 9.46; Al -4.21 -2.43 8.66; Al -2.10 -3.64 -9.04; Al 2.10 -3.64 -9.04; Al 4.21 0.01 -9.04; Rh 0.00 -2.43 -9.81; Rh -2.11 1.22 -9.81; Rh 2.11 1.22 -9.81; Al 0.00 0.01 10.43; Rh 4.21 2.44 9.46; Al -2.11 -1.21 -10.52; Al 2.11 -1.21 -10.52; Al 0.00 2.44 -10.52; Rh -4.21 -2.43 -9.81; Al -2.11 -3.64 10.43; Al 2.11 -3.64 10.43; Al 4.21 0.01 10.43; Rh 0.00 -2.43 11.19; Rh -2.11 1.22 11.19; Rh 2.11 1.22 11.19; Al 4.21 2.44 -10.52; Rh 0.00 0.01 -11.74; Al -2.11 -1.21 11.90; Al 2.11 -1.21 11.90; Al 0.00 2.44 11.90; Rh -4.21 -2.43 11.19; Rh -2.11 -3.64 -11.74; Rh 2.11 -3.64 -11.74; Rh 4.21 0.01 -11.74; Al 4.21 2.44 11.90"}, "run_times": ["relaxations with the learned potential PET-MAD, which propose the guest's sites, 3 runs (112 to 128 atoms): 53 to 86 s each on 16 vCPUs (AMD EPYC, Intel Xeon).", "r²SCAN relaxation, 11 runs (112 to 128 atoms): 104 to 584 s each on 8 vCPUs (AMD EPYC, Intel Xeon).", "r²SCAN single point, with a search for lower electronic states, in the DFT code, 3 runs (112 to 128 atoms): 32 to 49 s each on one H100.", "r²SCAN single point, with a search for lower electronic states, in the DFT code (128 atoms): 398 s on 16 vCPUs (AMD EPYC 9755).", "PBEsol stresses of the perfect crystal, for its lattice, in the DFT code (2 atoms): 10 s on 16 vCPUs (AMD EPYC).", "PBEsol single point, with a search for lower electronic states, in the DFT code (128 atoms): 84 s on 16 vCPUs (Intel Xeon).", "PBEsol single point, with a search for lower electronic states, in the DFT code, 2 runs (112 to 128 atoms): 20 to 21 s each on one H100.", "RPBE stresses of the perfect crystal, for its lattice, in the DFT code (2 atoms): 8 s on 16 vCPUs (AMD EPYC).", "RPBE single point, with a search for lower electronic states, in the DFT code (128 atoms): 69 s on 16 vCPUs (AMD EPYC).", "RPBE single point, with a search for lower electronic states, in the DFT code (128 atoms): 17 s on one H200.", "r²SCAN single point, with a search for lower electronic states, in the DFT code, 3 runs (112 atoms): 648 to 775 s each on 8 vCPUs (AMD EPYC, Intel Xeon).", "PBEsol single point, with a search for lower electronic states, in the DFT code, 4 runs (112 atoms): 294 to 585 s each on 8 vCPUs (AMD EPYC, Intel Xeon).", "RPBE single point, with a search for lower electronic states, in the DFT code, 4 runs (112 atoms): 305 to 635 s each on 8 vCPUs (AMD EPYC, Intel Xeon).", "r²SCAN single point, with a search for lower electronic states, in the DFT code (112 atoms): 47 s on one H200.", "r²SCAN relaxation, 2 runs (112 atoms): 11 to 14 s each on one H100.", "RPBE single point, with a search for lower electronic states, in the DFT code (112 atoms): 20 s on one H100."]}